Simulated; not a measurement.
{"material": "ZrO2 with Gd on 6.25% of the cation sites and compensating vacancies on 1.56% of the O sites, as a (001) film at 0% biaxial strain", "wanted": "its permittivity, stiffness and piezoelectric constants", "series": ["Fluorite oxides with 2 Gd on cation sites and 1 anion vacancy, in a cell of 32 formula units, as a (001) film at 0% strain: the host changes", "ZrO2 with 2 X on cation sites and 1 anion vacancy, in a cell of 32 formula units, as a (001) film at 0% strain: the element X changes", "ZrO2 with 2n Gd on cation sites and n anion vacancies, in a cell of 32 formula units, as a (001) film at 0% strain: the number n changes", "ZrO2 with 2 Gd on cation sites and 1 anion vacancy, in a cell of 32 formula units, as a (001) film: the strain changes"], "method": "Plane-wave PAW DFT in our DFT code, at 0 K, in a neutral periodic cell of 32 formula units, Zr30Gd2O63, with a smooth cutoff centred at 570 eV (510 in HSE06). Structures were searched with the learned potential PET-MAD, and relaxed on the forces of r²SCAN+rVV10. The cations are in one fixed quasi-random arrangement. Vacancies and guest anions are on the lowest sites that a search of each stress-free phase found. The search for the tetragonal phase leans against forms in which Hf and Zr lose their eighth bond, so such a form can lie lower. The film is a bulk cell with no surfaces, whose plane is held at this strain from the same composition's stress-free polar phase (positive is tensile). It can stretch and shear out of that plane. The other phases are clamped to that plane, each in the lowest of the orientations that fit it best. One that wasn't found may last in an orientation that fits less well. The 4f shell of Gd is held in the core. Values in r²SCAN, PBEsol and LDA are each relaxed again in that functional, on its own lattice. Gaps are between the last filled and the first empty level on four k-points that include Γ, after a search for lower electronic states, and HSE06's are on the r²SCAN+rVV10 structures. Optical permittivities and Born charges are by perturbation theory, on k-points that our DFT code refines. The ions' harmonic response, the stiffness and the Berry phases are by finite differences on the k-point (¼, ¼, ¼).", "definitions": "Permittivities are relative and at fixed strain, stiffnesses are at fixed field, and piezoelectric constants are the proper ones. All are those of one domain, with no part from moving walls, hopping defects or a change of phase. Axes 1, 2 and 3 are x, y and z, which lie along or near each cell's a, b and c. In the polar phase a is the long axis, and c points along the polarisation as counted from the fluorite structure. The tetragonal phase has a cell like the fluorite's, and its fourfold axis is that of its largest shift, which is usually a. d33f is along the normal of the film, with the plane across it clamped. A mean is a third of the trace. Stiffnesses are the slopes of the stress in the strained state, and C13 is that of σ3. The effective polar frequency is that at which one vibration with all the Born charges' strength would give the ions' part of the permittivity. The shifts are means along axis 3, for a field or a strain along it, and linearity is tested only there. Coordinations are Hoppe's effective ones.", "known_errors": ["Mean errors of r²SCAN+rVV10 against measurements at room temperature, with marks that were set beforehand: monoclinic and polar fluorites' static permittivity, 17% on 4 values (mark 25%); bulk yttria-stabilised zirconia's static permittivity, 21% on 4 values (mark 20%) and 44% on 1 change with doping, which misses; doped tetragonal and cubic films' static permittivity, 41% on 6 values (mark 25%), which misses; yttria-stabilised zirconia's optical permittivity, 9% on 1 value (mark 10%).", "For HfO2 and its alloys alone, the sizes were off by these amounts: static permittivity −31 to +145% (8 values).", "For ZrO2 and its alloys alone, the sizes were off by these amounts: static permittivity −11 to +27% (6 values); optical permittivity +9% (1 value).", "Laboratories differ by up to about half on these permittivities. Stiffnesses, piezoelectric constants, strained films and uncompensated vacancies weren't checked against measurements.", "Against denser k-meshes, in one or two doped cells, the semilocal permittivities, stiffnesses and e33 moved by 0.2% at most, and the shears' e by under 2%, but the one k-point splits tetragonal HfO2's two equal principal values by up to 6%.", "In 16 polar cells VASP, along our DFT code's patterns of shifts, differed on average by 2.9% in the ions' part of ε33, 3.7% in e33 and 0.6% in C33.", "In 3 doped hafnias, the standard deviation between two or three quasi-random arrangements was 0 to 2% in the monoclinic phase's mean static permittivity, 1 to 5% in the polar one's, 18 to 39% in the tetragonal one's and 7 to 43% in e33.", "In 5 doped zirconias, the standard deviation between two or three quasi-random arrangements was 0 to 1% in the monoclinic phase's mean static permittivity, 1 to 10% in the polar one's, 2 to 7% in the tetragonal one's and 3 to 32% in e33."], "phases": {"polar orthorhombic (Pca2₁)": {"mean_static_permittivity": {"r²SCAN+rVV10": 26.5, "r²SCAN": 27.1, "PBEsol": 27.6, "LDA": 27.5}, "static_permittivity_normal_to_the_film": {"r²SCAN+rVV10": 31.4, "r²SCAN": 31.6, "PBEsol": 31.5, "LDA": 34.1}, "static_permittivity_11_22_33": {"r²SCAN+rVV10": [21.2, 27.0, 31.4], "r²SCAN": [21.7, 28.0, 31.6], "PBEsol": [22.4, 28.8, 31.5], "LDA": [21.2, 27.2, 34.1]}, "mean_optical_permittivity": {"r²SCAN+rVV10": 4.98, "r²SCAN": 4.95, "PBEsol": 5.42, "LDA": 5.41}, "e33_C_per_m2": {"r²SCAN+rVV10": -1.24, "r²SCAN": -1.03, "PBEsol": -1.16, "LDA": -1.32}, "e31_C_per_m2": {"r²SCAN+rVV10": -0.74, "r²SCAN": -1.07, "PBEsol": -0.7, "LDA": 0.36}, "e32_C_per_m2": {"r²SCAN+rVV10": -1.64, "r²SCAN": -1.59, "PBEsol": -1.5, "LDA": -1.5}, "e15_C_per_m2": {"r²SCAN+rVV10": -0.04, "r²SCAN": -0.1, "PBEsol": -0.05, "LDA": 0.07}, "e24_C_per_m2": {"r²SCAN+rVV10": 0.85, "r²SCAN": 0.85, "PBEsol": 0.88, "LDA": 0.97}, "d33f_pm_per_V": {"r²SCAN+rVV10": -3.32, "r²SCAN": -2.76, "PBEsol": -3.2, "LDA": -3.51}, "C11_C22_C33_GPa": {"r²SCAN+rVV10": [353, 378, 382], "r²SCAN": [337, 376, 382], "PBEsol": [344, 366, 369], "LDA": [362, 388, 388]}, "C23_C13_C12_GPa": {"r²SCAN+rVV10": [132, 117, 147], "r²SCAN": [131, 109, 137], "PBEsol": [131, 118, 145], "LDA": [141, 134, 164]}, "C44_C55_C66_GPa": {"r²SCAN+rVV10": [75, 77, 110], "r²SCAN": [74, 72, 106], "PBEsol": [71, 73, 105], "LDA": [72, 78, 112]}, "gap_eV": {"r²SCAN+rVV10": 3.95, "r²SCAN": 3.99, "PBEsol": 3.5, "LDA": 3.51, "HSE06": 5.04}, "lattice_constants_A": {"r²SCAN+rVV10": [5.277, 5.088, 5.126], "r²SCAN": [5.292, 5.099, 5.139], "PBEsol": [5.262, 5.077, 5.112], "LDA": [5.216, 5.043, 5.074]}, "what_explains_them_in_r²SCAN+rVV10": {"angles_deg": [89.5, 89.6, 90.0], "volume_per_cation_site_A3": 34.4, "density_g_per_cm3": 6.123, "by_element": {"Gd": {"coordination": 6.9, "bond_A": 2.325, "bader_charge_e": 2.21, "mean_born_charge_e": 4.06, "shift_against_O_pm_per_MV_per_cm": 1.36, "shift_against_O_pm_per_percent_of_strain": -1.49}, "Zr": {"coordination": 6.6, "bond_A": 2.143, "bader_charge_e": 2.69, "mean_born_charge_e": 5.35, "shift_against_O_pm_per_MV_per_cm": 1.15, "shift_against_O_pm_per_percent_of_strain": -0.96}, "O": {"coordination": 3.4, "bond_A": 2.148, "bader_charge_e": -1.35, "mean_born_charge_e": -2.68}}, "mean_stress_in_the_plane_GPa": 0.0, "anions'_mean_polar_shift_A": 0.26, "vacancies'_and_guest_anions'_sites": [{"what": "anion vacancy", "bonded_sites": ["Zr", "Zr", "Zr"], "nearest_dopant_A": 4.4}], "effective_polar_frequency_per_cm": 289, "ions'_part_of_the_permittivity_33": {"linear": 26.4, "between fields of ±1 MV/cm": 26.7}, "with_the_ions_clamped": {"e33_C_per_m2": 0.61, "C33_GPa": 421}, "ions'_part_of_e33_C_per_m2": {"linear": -1.85, "between strains of ±0.5%": -1.85}}}, "tetragonal (P4₂/nmc)": {"orientation": "It has its fourfold axis in the film's plane.", "mean_static_permittivity": {"r²SCAN+rVV10": 47.0, "r²SCAN": 54.9, "PBEsol": 50.8, "LDA": 41.2}, "static_permittivity_normal_to_the_film": {"r²SCAN+rVV10": 61.3, "r²SCAN": 74.1, "PBEsol": 66.1, "LDA": 50.6}, "static_permittivity's_principal_values": {"r²SCAN+rVV10": [20.3, 54.1, 66.5], "r²SCAN": [20.3, 62.1, 82.4], "PBEsol": [21.8, 58.7, 71.9], "LDA": [22.1, 47.1, 54.2]}, "mean_optical_permittivity": {"r²SCAN+rVV10": 5.02, "r²SCAN": 4.99, "PBEsol": 5.48, "LDA": 5.48}, "gap_eV": {"r²SCAN+rVV10": 4.54, "r²SCAN": 4.56, "PBEsol": 4.03, "LDA": 4.0, "HSE06": 5.64}, "lattice_constants_A": {"r²SCAN+rVV10": [5.277, 5.088, 5.099], "r²SCAN": [5.292, 5.099, 5.112], "PBEsol": [5.262, 5.077, 5.084], "LDA": [5.216, 5.043, 5.04]}, "share_of_Hf_and_Zr_with_eight_bonds_of_those_that_vacancies_allow": {"r²SCAN+rVV10": 0.95, "r²SCAN": 0.95, "PBEsol": 0.95, "LDA": 0.99}, "what_explains_them_in_r²SCAN+rVV10": {"angles_deg": [90.4, 89.9, 90.0], "volume_per_cation_site_A3": 34.23, "density_g_per_cm3": 6.154, "by_element": {"Gd": {"coordination": 7.7, "bond_A": 2.347, "bader_charge_e": 2.22, "mean_born_charge_e": 4.06, "shift_against_O_pm_per_MV_per_cm": 1.88}, "Zr": {"coordination": 6.5, "bond_A": 2.151, "bader_charge_e": 2.69, "mean_born_charge_e": 5.4, "shift_against_O_pm_per_MV_per_cm": 2.37}, "O": {"coordination": 3.3, "bond_A": 2.16, "bader_charge_e": -1.35, "mean_born_charge_e": -2.7}}, "mean_stress_in_the_plane_GPa": 2.1, "anions'_mean_tetragonal_shift_along_a_b_c_A": [0.25, 0.0, 0.04], "vacancies'_and_guest_anions'_sites": [{"what": "anion vacancy", "bonded_sites": ["Zr", "Zr", "Zr", "Zr"], "nearest_dopant_A": 4.1}], "effective_polar_frequency_per_cm": 208, "ions'_part_of_the_permittivity_33": {"linear": 56.2, "between fields of ±1 MV/cm": 56.6}}}, "monoclinic (P2₁/c)": {"orientation": "It has its long axis (when stress-free) along the film's normal and its twofold axis in the film's plane.", "mean_static_permittivity": {"r²SCAN+rVV10": 19.4, "r²SCAN": 19.8, "PBEsol": 20.2, "LDA": 19.0}, "static_permittivity_normal_to_the_film": {"r²SCAN+rVV10": 16.5, "r²SCAN": 16.9, "PBEsol": 17.1, "LDA": 16.1}, "static_permittivity's_principal_values": {"r²SCAN+rVV10": [16.2, 20.5, 21.4], "r²SCAN": [16.6, 21.1, 21.7], "PBEsol": [16.9, 21.4, 22.3], "LDA": [15.9, 20.0, 21.1]}, "mean_optical_permittivity": {"r²SCAN+rVV10": 4.82, "r²SCAN": 4.79, "PBEsol": 5.23, "LDA": 5.22}, "gap_eV": {"r²SCAN+rVV10": 4.13, "r²SCAN": 4.19, "PBEsol": 3.68, "LDA": 3.65, "HSE06": 5.24}, "lattice_constants_A": {"r²SCAN+rVV10": [5.277, 5.088, 5.32], "r²SCAN": [5.292, 5.099, 5.349], "PBEsol": [5.262, 5.077, 5.323], "LDA": [5.216, 5.043, 5.275]}, "what_explains_them_in_r²SCAN+rVV10": {"angles_deg": [98.4, 90.1, 90.0], "volume_per_cation_site_A3": 35.32, "density_g_per_cm3": 5.964, "by_element": {"Gd": {"coordination": 6.8, "bond_A": 2.295, "bader_charge_e": 2.2, "mean_born_charge_e": 3.97, "shift_against_O_pm_per_MV_per_cm": 0.46}, "Zr": {"coordination": 6.6, "bond_A": 2.137, "bader_charge_e": 2.68, "mean_born_charge_e": 5.27, "shift_against_O_pm_per_MV_per_cm": 0.48}, "O": {"coordination": 3.4, "bond_A": 2.143, "bader_charge_e": -1.34, "mean_born_charge_e": -2.64}}, "mean_stress_in_the_plane_GPa": -1.4, "vacancies'_and_guest_anions'_sites": [{"what": "anion vacancy", "bonded_sites": ["Zr", "Zr", "Zr"], "nearest_dopant_A": 3.5}], "effective_polar_frequency_per_cm": 346, "ions'_part_of_the_permittivity_33": {"linear": 11.9, "between fields of ±1 MV/cm": 11.9}}}}, "r²SCAN+rVV10_structure_of_the_polar_phase": {"cell_A": [[10.553, 0.0, 0.0], [0.0, 10.176, 0.0], [0.063, 0.081, 10.251]], "fractional_positions": {"Gd": "0.9932 0.9931 0.9888; 0.7634 0.4938 0.7502", "Zr": "0.9829 0.9954 0.4962; 0.9984 0.7623 0.7379; 0.0136 0.7592 0.2473; 0.9880 0.4927 0.0029; 0.9855 0.4902 0.4981; 0.0142 0.2584 0.7486; 0.0148 0.2608 0.2491; 0.7596 0.9947 0.7452; 0.7671 0.9927 0.2471; 0.7319 0.7616 0.0032; 0.7323 0.7599 0.4979; 0.7654 0.4930 0.2483; 0.7362 0.2605 0.0023; 0.7330 0.2572 0.4962; 0.4855 0.9962 0.0020; 0.4830 0.9894 0.5027; 0.5136 0.7602 0.7569; 0.5160 0.7581 0.2541; 0.4850 0.4937 0.0017; 0.4881 0.4907 0.5000; 0.5181 0.2535 0.7524; 0.5154 0.2583 0.2499; 0.2636 0.9863 0.7507; 0.2663 0.9927 0.2548; 0.2460 0.7621 0.0160; 0.2333 0.7567 0.5017; 0.2729 0.4723 0.7407; 0.2656 0.4922 0.2556; 0.2341 0.2599 0.0051; 0.2336 0.2520 0.4965", "O": "0.8548 0.8525 0.8645; 0.8782 0.8599 0.6167; 0.8649 0.8567 0.3719; 0.8810 0.8506 0.1251; 0.9526 0.5953 0.8281; 0.8315 0.6029 0.5643; 0.9354 0.5904 0.3175; 0.8189 0.5914 0.0678; 0.8774 0.3467 0.8799; 0.8888 0.3524 0.6181; 0.8635 0.3599 0.3740; 0.8842 0.3602 0.1276; 0.9302 0.0857 0.7938; 0.8107 0.0878 0.5601; 0.9330 0.0923 0.3185; 0.8138 0.0955 0.0732; 0.6123 0.9000 0.8755; 0.6288 0.8884 0.6263; 0.6139 0.8934 0.3761; 0.6330 0.8952 0.1261; 0.6607 0.6601 0.8400; 0.5730 0.6499 0.5842; 0.6820 0.6582 0.3251; 0.5668 0.6571 0.0812; 0.6076 0.3891 0.8785; 0.6289 0.3838 0.6182; 0.6146 0.3936 0.3711; 0.6351 0.3952 0.1246; 0.6838 0.1607 0.8228; 0.5665 0.1512 0.5748; 0.6811 0.1595 0.3185; 0.5652 0.1618 0.0717; 0.3666 0.8599 0.8811; 0.3795 0.8521 0.6277; 0.3644 0.8561 0.3775; 0.3880 0.8595 0.1294; 0.3958 0.6049 0.8340; 0.3219 0.5887 0.5744; 0.4326 0.5930 0.3282; 0.3212 0.5941 0.0833; 0.3684 0.3511 0.8722; 0.3835 0.3520 0.6253; 0.3660 0.3558 0.3756; 0.3856 0.3595 0.1243; 0.4287 0.0894 0.8207; 0.3148 0.0876 0.5750; 0.4316 0.0924 0.3263; 0.3179 0.0930 0.0763; 0.1278 0.8451 0.8643; 0.1288 0.8941 0.6216; 0.1139 0.8910 0.3744; 0.1437 0.8903 0.1287; 0.0806 0.6476 0.5904; 0.1809 0.6561 0.3296; 0.0760 0.6582 0.0707; 0.1259 0.3995 0.8723; 0.1362 0.3855 0.6221; 0.1158 0.3915 0.3746; 0.1374 0.4000 0.1264; 0.1721 0.1432 0.8347; 0.0667 0.1580 0.5679; 0.1820 0.1574 0.3233; 0.0709 0.1727 0.0779"}}, "run_times": ["one phase's search with PET-MAD, and its r²SCAN+rVV10 relaxations in our DFT code, 3 runs (95 atoms): 786 to 901 s each on 4 vCPUs (AMD EPYC).", "one phase's search with PET-MAD, and its r²SCAN+rVV10 relaxations in our DFT code, 3 runs (95 atoms): 979 to 1,128 s each on 8 vCPUs (AMD EPYC).", "one phase's r²SCAN+rVV10 relaxations in our DFT code as a clamped film, with starts and steps from PET-MAD, 3 runs (95 atoms): 391 to 1,475 s each on 8 vCPUs (Intel Xeon).", "r²SCAN+rVV10 relaxations and responses to fields and strains, for 3 phases, in our DFT code (95 atoms): 6,189 s on 16 vCPUs (Intel Xeon).", "the phases relaxed again in r²SCAN, in our DFT code, with steps from PET-MAD (95 atoms): 300 s on 8 vCPUs (Intel Xeon).", "r²SCAN relaxations and responses to fields and strains, for 3 phases, in our DFT code (95 atoms): 3,076 s on 16 vCPUs (AMD EPYC 9755).", "the phases relaxed again in PBEsol, in our DFT code, with steps from PET-MAD (95 atoms): 317 s on 8 vCPUs (Intel Xeon).", "PBEsol relaxations and responses to fields and strains, for 3 phases, in our DFT code (95 atoms): 2,321 s on 16 vCPUs (AMD EPYC 9755).", "the phases relaxed again in LDA, in our DFT code, with steps from PET-MAD (95 atoms): 246 s on 8 vCPUs (Intel Xeon).", "LDA relaxations and responses to fields and strains, for 3 phases, in our DFT code (95 atoms): 918 s on 16 vCPUs (AMD EPYC).", "HSE06 single points in our DFT code, with a search for lower electronic states (95 atoms): 26 s on one H100."]}